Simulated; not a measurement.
{"formula": "Ni6SnGe", "space_group": "P-6m2", "property": "electric field gradients and quadrupole couplings", "method": {"name": "r²SCAN", "program": "our DFT code", "known_error": "In our tests on 74 crystals, 83 quadrupole couplings of various elements lay typically 10% from the measured ones, and within 25% four times in five, though small ones can be far off."}, "notes": ["The gradients are for atoms at rest. Vzz is the tensor's principal value of largest size. A coupling is the size of eQVzz/h, for the isotope's tabulated quadrupole moment Q (Stone, IAEA, INDC(NDS)-0833, 2021). A site's number counts its element's sites in the structure's order.", "Spin–orbit coupling is left out, which can move the gradients at and beside Sn. In our tests it moved some heavy elements' by next to nothing, and Bi's in Bi₂Se₃ by over half."], "caution": "Some of these results are doubtful; see the notes after them.", "values": {"sites": {"Ni1": {"Vzz_1e21_V_per_m2": -1.09, "asymmetry": 0.4, "isotope": "61Ni", "quadrupole_coupling_size_MHz": 4.26, "highest_NQR_line_MHz": 2.19}, "Ni2": {"Vzz_1e21_V_per_m2": 1.56, "asymmetry": 0.0, "isotope": "61Ni", "quadrupole_coupling_size_MHz": 6.1, "highest_NQR_line_MHz": 3.05}, "Sn": {"Vzz_1e21_V_per_m2": -1.46, "asymmetry": 0.0}, "Ge": {"Vzz_1e21_V_per_m2": -2.48, "asymmetry": 0.0, "Vzz_axis": "along c", "isotope": "73Ge", "quadrupole_coupling_size_MHz": 11.7, "highest_NQR_line_MHz": 1.96}}}, "structure": {"cell": {"a": 5.144, "c": 4.125}, "sites": [["Ni", "3j", 0.5002, 0.4998, 0], ["Ni", "3k", 0.8262, 0.1738, 0.5], ["Sn", "1a", 0, 0, 0], ["Ge", "1d", "1/3", "2/3", 0.5]], "relaxed_in": "r²SCAN", "starting_structure": "a calculated one from the Alexandria database"}, "ground_state": {"method": "r²SCAN", "program": "our DFT code", "energy_above_hull_meV_per_atom": 50, "magnetic_order": "none"}, "notes_on_the_results": {"notes": ["By Löwdin's projections, Ge's p orbital along the axis of Vzz holds 1.10 electrons, and the two across it 1.04 each on average. These counts move charge from anions to cations, so they compare only between sites with like neighbours, and to about 0.03 electron. In our tests an imbalance of under 0.2 electron followed the gradient poorly.", "The gradient at Ni1 and Ni2 is less sure than the known error says. In our repeats of gradients over 0.3 × 10²¹ V/m² that passed our other checks, our DFT code's and VASP's sizes differed by over a quarter at 17 of 48 sites of Ni and 12 of 44 of Ir, against 4% of all others.", "At Ni1, Ni2 and Sn, a coarser mesh of k-points may change the gradient by up to a quarter, or by 0.04 × 10²¹ V/m² where it is small.", "The remaining notes are on the crystal's structure and ground state.", "Another structure of this formula, one built by analogy with a form of Ni₆GeSi, in space group P4/mmm, lies 40 meV per atom below the crystal."]}, "run_times": {"this_property": ["Our DFT code, r²SCAN single point with electric field gradients (8 atoms, 5,120 k-points): 24 s on 16 vCPUs (AMD EPYC).", "Our DFT code, r²SCAN single point with electric field gradients (8 atoms, 2,352 k-points): 50 s on 4 vCPUs (Intel Xeon).", "Our DFT code, r²SCAN single point (8 atoms, 1,200 k-points): 64 s on 4 vCPUs (Intel Xeon).", "Together these used 14 vCPU-minutes."]}}